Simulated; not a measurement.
{"formula": "NaAcF4", "space_group": "P4/mmm", "property": "band gap", "method": {"name": "HSE06, without phonons or spin–orbit coupling, but for the values that name the coupling", "program": "dft"}, "notes": ["The change that spin–orbit coupling makes to the gap is from HSE06 made self-consistent with it."], "values": {"band_gap_eV": 8.42, "gap_type": "indirect", "valence_top_at": "X", "conduction_bottom_at": "Γ", "least_direct_gap_eV": 8.66, "least_direct_gap_at": "Γ", "band_gap_with_spin_orbit_eV": 8.28, "least_direct_gap_with_spin_orbit_eV": 8.46}, "structure": {"cell": {"a": 4.149, "c": 5.65}, "sites": [["Na", "1a", 0, 0, 0], ["Ac", "1d", 0.5, 0.5, 0.5], ["F", "4i", 0, 0.5, 0.2529]], "relaxed_in": "r²SCAN", "starting_structure": "a calculated one from the Alexandria database"}, "ground_state": {"method": "r²SCAN", "program": "dft", "energy_above_hull_meV_per_atom": 65, "band_gap_eV": 7.08, "band_gap_with_spin_orbit_eV": 6.98, "magnetic_order": "none"}, "notes_on_the_results": {"notes": ["The remaining notes are on the crystal's structure and ground state.", "Another structure of this formula, one built by analogy with a form of NaYF₄, in space group P3, lies 32 meV per atom below the crystal."], "on_the_method": {"known_error": "In our tests on 19 halides to which it gave over 6 eV, HSE06 was 2 eV narrower than the measured gap on average."}}, "run_times": {"this_property": ["HSE06 single point with band energies (6 atoms, 64 k-points, bands at 1 k-point): 4 s on 16 vCPUs (AMD EPYC).", "HSE06 single point (6 atoms, 32 k-points): 5 s on 16 vCPUs (Intel Xeon).", "HSE06+SOC single point (6 atoms, 32 k-points): 69 s on 16 vCPUs (Intel Xeon).", "Together these used 21 vCPU-minutes."]}}